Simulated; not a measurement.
{"fragment": "CHOH", "formula": "CH2O", "face": "ScSi(010)", "about": "Part of a network of reactions for the thermal atomic layer deposition of ScSi on itself. The slab was cut from the crystal at rev-vdW-DF2's lattice (a = 3.975, b = 9.870, c = 3.658 Å), and is 7.6 Å thick, with its lowest 50% of atoms held and Sc and Si outermost. In rev-vdW-DF2 it had the lowest surface energy of 26 endings of 9 low-index faces that aren't polar, each in its smallest cell, at chemical potentials midway between those of the film's equilibria with its two neighbouring solids. In rev-vdW-DF2's tests of this slab with Cl, CO and an adatom, a finer k-mesh than the energies' moved an energy of adsorption by up to 0.01 eV (0.6%), a wider cell (where the site was the same) by 0.007 eV (0.3%), and more held layers by 0.02 eV (1.1%), where the percentages are of those energies' mean size. Its low work function can bring the program's warning of density in the vacuum, but 7.5 Å more vacuum moved the energies of HN(CH₃)₂, CH₃ and Br by at most 0.001 eV (0.1% of their binding).", "method": "Plane-wave PAW DFT. rev-vdW-DF2 made the structures and vibrations, from starts that learned potentials proposed, and r²SCAN+rVV10, optB88-vdW and RPBE are single points on those structures. optB88-vdW is close kin to rev-vdW-DF2, so their agreement shows little, and RPBE has no dispersion, so it binds large fragments too weakly. A star marks what is adsorbed. Each fragment is alone in its cell on a clean face, where a film that grows is crowded and rough. Energies are electronic, with no zero-point energy unless they say so. The slab is Sc32Si32, with its lowest 32 atoms held, in a cell of 1.16 nm² by 25 Å, with a dipole correction. Its k-mesh is 2×2 shifted for structures and 3×3 for energies, which are extrapolated from a Gaussian smearing of 0.2 eV. Each energy had a search for lower electronic states. rev-vdW-DF2's also tested for a magnet, and the other methods have spin only where it found one. Free molecules and solids were relaxed in rev-vdW-DF2 too, in cells and meshes of their own, and each method has one cutoff for them and the slab. Atoms count as bonded within 1.22 times the sum of their covalent radii plus 0.1 Å, and hollows of different stacking aren't told apart. Wavenumbers are with the slab held still, so by the reduced mass the stretch of a bond to one of its atoms is too low, by up to about half where that atom is much the lighter.", "search": "The learned potential PET-MAD relaxed 40 starts, which were made by docking it at random sites. It then tried 16 changes to the lowest. Another learned potential relaxed 96 more starts. DFT relaxed 5 of the proposed structures.", "known_errors": ["Against 9 binding energies of H, O and small molecules on Ru, Rh and Ir, derived from measurements, the mean absolute error was 0.33 eV (29% of the mean size) in rev-vdW-DF2, 0.49 (43%) in r²SCAN+rVV10, 0.33 (29%) in optB88-vdW and 0.29 (25%) in RPBE. In rev-vdW-DF2, all of them were too strong. RPBE's error is mostly that of NH₃ and two alkanes, which it binds too weakly or not at all. In rev-vdW-DF2, 7 differences between them of over 0.2 eV (0.61 on average) were 25% off, and 100% had the right sign. So rev-vdW-DF2 missed our pass mark (0.2 eV and 25%, with differences under 50% off and 85% right in sign). Trends between faces are barely tested. No measured case had a halogen, a precursor or a large ligand, or was on Mo or a compound.", "A random 75 early fragments were searched again, about three times as hard and from another seed. In rev-vdW-DF2 that found a state over 0.1 eV lower (3% of a mean formation energy) in 6 of them, by at most 0.8 eV. The larger ones among them had had about 50 to 65 starts on PET-MAD, where later ones have 112."], "formation_energy_eV": {"reaction": "CH4(g) + H2O(g) → CHOH* + 2 H2(g)", "rev-vdW-DF2": 1.64, "r²SCAN+rVV10": 1.81, "optB88-vdW": 1.56, "RPBE": 2.32, "range": "0.76 eV, 41% of their mean size (0.25 eV without RPBE)", "signs": "agree"}, "in_rev-vdW-DF2": {"bonded": "C to 2 Sc and 1 Si; O to 1 Sc", "bonds_to_the_slab_Å": {"C1–Si(s)": [2.15], "C1–Sc(s)": [2.3, 2.54], "O3–Sc(s)": [2.17]}, "own_bonds_Å": {"C1–H2": 1.1, "C1–O3": 1.52, "O3–H4": 0.99}, "bader_charge_e": -1.12, "bader_charges_e": {"C1": -0.56, "H2": -0.01, "O3": -1.08, "H4": 0.53}, "work_function_eV": {"clean": 2.93, "with_it": 3.19}, "d_band_centre_of_the_bonded_atoms_when_clean_eV": 1.38, "largest_move_of_a_slab_atom_Å": 0.14, "wavenumbers_cm-1": "128 203 239 332 412 582 675 742 1095 1271 2937 3367", "poses_and_their_eV_above_it_on_the_structures_mesh": [["C to 2 Sc and 1 Si; O to 1 Sc", 0.0], ["C to 2 Sc; O to 1 Sc", 0.14], ["C to 1 Sc and 1 Si; O to 1 Sc", 0.14], ["C to 2 Sc and 1 Si; O to 1 Sc", 0.16], ["C to 2 Sc; O to 1 Sc", 0.31]], "structure_Å": "C1 0.00 0.00 1.43; H2 0.64 0.57 2.12; O3 0.12 -1.40 1.99; H4 -0.76 -1.82 1.85; Si(s) 0.93 0.77 -0.35; Sc(s) -1.75 0.71 0.11; Sc(s) 1.09 -1.88 0.11"}, "run_times": ["a search for a fragment's poses with the learned potential PET-MAD (68 atoms): 228 s on 16 vCPUs (Intel Xeon).", "relaxations with a learned potential, and not DFT (68 atoms): 12 s on one shared H100.", "rev-vdW-DF2 relaxation of a slab, 6 runs (64 to 68 atoms): 66 to 232 s each on 16 vCPUs (AMD EPYC, Intel Xeon).", "rev-vdW-DF2 single point on a slab, with a search for lower electronic states, 3 runs (64 to 68 atoms): 26 to 242 s each on 16 vCPUs (AMD EPYC, Intel Xeon).", "r²SCAN+rVV10 single point on a slab, with a search for lower electronic states, 2 runs (64 to 68 atoms): 99 to 425 s each on 16 vCPUs (AMD EPYC, Intel Xeon).", "optB88-vdW single point on a slab, with a search for lower electronic states, 2 runs (64 to 68 atoms): 34 to 62 s each on 16 vCPUs (AMD EPYC).", "RPBE single point on a slab, with a search for lower electronic states, 2 runs (64 to 68 atoms): 44 to 48 s each on 16 vCPUs (AMD EPYC, Intel Xeon).", "rev-vdW-DF2 force constants of an adsorbate by finite differences in the DFT code (68 atoms): 310 s on 16 vCPUs (AMD EPYC)."]}